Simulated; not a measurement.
{"formula": "C10H14CuN4O12", "space_group": "P-1", "property": "refractive index and optical absorption", "method": {"name": "r²SCAN+rVV10 by independent particles, moved to HSE06's gap, without excitons, local fields, phonons or spin–orbit coupling", "program": "dft", "known_error": "We have no test on magnets, and in our tests on 54 other crystals with direct gaps over 1.2 eV, it missed the refractive index measured below the gap by 3% on average."}, "notes": ["The onsets share the error of HSE06's gap. In our tests on nine magnetic oxides of copper, HSE06's gap was always wider than the measured one, by 1.4 eV on average.", "Coordinates of k are in the reciprocal axes of the conventional cell.", "The remaining notes are on the crystal's structure and ground state.", "r²SCAN binds monovalent Cu in oxides too weakly against divalent Cu and the metal, by about 0.1 eV for each Cu atom in our test against measurement. So it makes Cu₂O unstable against CuO and Cu, though the real one is stable.", "Without a U, the gap in r²SCAN+rVV10 of a compound with moments on an open d shell can be several times too narrow.", "r²SCAN+rVV10 can choose the wrong magnetic order, or give one to a crystal that really has none."], "caution": "Some of these results are doubtful; see the notes after them.", "values": {"refractive_index_at_long_wavelengths": 1.64, "electronic_permittivity": 2.7, "refractive_index_at_589_nm": 1.66, "refractive_index_at_589_nm_by_polarisation": {"at 21° from b": 1.42, "at 27° from c": 1.76, "at 41° from a": 1.79}, "birefringence_at_long_wavelengths": 0.345, "birefringence_at_589_nm": 0.365, "abbe_number": 45, "onset_of_direct_absorption_at_1_per_μm_eV": 5.42, "onset_above_band_gap_eV": 1.15, "onset_of_direct_absorption_at_10_per_μm_eV": 5.79, "direct_absorption_at_589_nm_per_μm": 0, "efficiency_of_an_ideal_solar_cell_0.5_μm_thick_by_direct_absorption_percent": 0.0}, "structure": {"cell": {"a": 4.953, "b": 6.28, "c": 13.725, "alpha": 93.43, "beta": 105.84, "gamma": 113.66}, "sites": [["Cu", "1a", 0, 0, 0], ["C", "2i", 0.0674, 0.8761, 0.1925], ["C", "2i", 0.1527, 0.794, 0.6199], ["C", "2i", 0.2536, 0.92, 0.295], ["C", "2i", 0.269, 0.2583, 0.8657], ["C", "2i", 0.4527, 0.9212, 0.7029], ["O", "2i", 0.0774, 0.6838, 0.9103], ["O", "2i", 0.0768, 0.3368, 0.3595], ["O", "2i", 0.1636, 0.836, 0.5291], ["O", "2i", 0.3296, 0.4024, 0.6177], ["O", "2i", 0.3467, 0.233, 0.9599], ["O", "2i", 0.4564, 0.3815, 0.8243], ["N", "2i", 0.2411, -0.001, 0.137], ["N", "2i", 0.4716, 0.8797, 0.7994], ["H", "2i", 0.0497, 0.2606, 0.5271], ["H", "2i", 0.131, 0.4499, 0.1132], ["H", "2i", 0.1921, 0.8501, 0.3595], ["H", "2i", 0.2258, 0.6507, 0.9626], ["H", "2i", 0.2941, 0.7785, 0.8268], ["H", "2i", 0.3644, 0.3866, 0.6901], ["H", "2i", 0.4643, 0.5142, 0.389]], "relaxed_in": "r²SCAN+rVV10", "starting_structure": "a measured one from the Crystallography Open Database"}, "ground_state": {"method": "r²SCAN+rVV10", "program": "dft", "energy_above_hull_meV_per_atom": 147, "magnetic_order": "ferromagnetic", "kind_of_order_is_decided_in_this_method": false}, "notes_on_the_results": {"notes": ["Every transition is moved up by 2.56 eV, which makes the least direct gap 4.43 eV, as in HSE06. The band gap in HSE06 is 4.27 eV, and without a phonon or the flip of a spin nothing is absorbed between the two.", "The transition across r²SCAN+rVV10's least direct gap, at the zone-boundary point k = (0, 0, 0.5), is forbidden or nearly so: its Kane energy 2|p|²/m is under 0.01 eV. The first transition at that point whose mean Kane energy is 1 eV or more lies 2.26 eV higher.", "Direct absorption that is under 1 per μm, but can still matter in a thick piece, begins at the least direct gap of 4.43 eV.", "Some polarisation reaches 1 per μm at 5.39 eV, and at 5.92 eV all of them do, a spread of 0.53 eV. The first polarisation lies nearly perpendicular to the ab plane and the last at 25° from b, 82° apart.", "Up to 11 eV, the mean ε₂, smoothed by 0.1 eV, has peaks of 0.64 at 5.8 eV, 3.5 at 7.4 eV and 3.6 at 8.1 eV.", "The shift exceeds the gap that it corrects, so the strength of the absorption near the edge is uncertain. Where that absorption is strong, the index is uncertain too, even at long wavelengths. In a magnet one shift for all transitions is crude, and those within an ion's own shell, which colour many such crystals, are missing. Local fields, which are strong in a molecule or a molecular ion, would lower the index most along its bonds, and can halve the birefringence, though they hardly changed a carbonate's.", "The remaining notes are on the crystal's structure and ground state.", "Its volume ends 8% smaller than in the measured structure from which it began. The calculation leaves out thermal and zero-point expansion.", "The magnetic order is undecided, since the lowest states are too close to rank with confidence.", "The gap depends on the order: in r²SCAN+rVV10 and on the same k-points, another state, with opposed spins and no net moment, has a gap that is 0.06 eV wider."]}, "run_times": {"this_property": ["HSE06 single point with band energies (41 atoms, 24 k-points, bands at 4 k-points, spin-polarised): 1.7 min on 16 vCPUs (Intel Xeon).", "r²SCAN+rVV10 single point with independent-particle optics (41 atoms, 128 k-points, 177 bands, k·p interpolation between the k-points, spin-polarised): 2.4 min on 16 vCPUs (Intel Xeon).", "r²SCAN+rVV10 single point with independent-particle optics (41 atoms, 128 k-points, 1 k-point for the optics, 53 empty bands, spin-polarised): 99 s on 16 vCPUs (Intel Xeon).", "Together these used 93 vCPU-minutes."]}}